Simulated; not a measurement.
{"series": "On fluorinated wurtzite ZnO(10-10), with 11.9 F per nm², one Zn atom takes one CH₃COO after another", "what_changes": "their number", "about": "These values are gathered from the members' own records, and the series may have further members that aren't given here. A pair of members is compared in the methods that have both. The methods disagree on it if two put it in opposite orders, each by more than any stated margin, and it's otherwise too close to tell if one is within that margin. Signs are counted likewise. A percentage is null where the mean size is within the margin. Agreement between methods doesn't show that they're right.", "quantities": [{"quantity": "the energy to take up the last ligand from its acid, in eV", "methods_and_checks": ["A model of a step in thermal atomic layer etching. Materials and reagents are varied systematically, so this pair needn't be a known or workable etch. Each value is the energy of its equation's right side less the left, so a large positive one is a very unfavourable step. What isn't in square brackets is a gas. Each gas is the one written molecule, though some would condense or form dimers, as those of Al and Ga do strongly. Plane-wave PAW DFT, with no zero-point terms. Learned potentials proposed the structures, r²SCAN+rVV10 converged them, and any other method is a single point on those. RPBE has no dispersion term, so can put a state that dispersion binds, as it does a large adsorbed molecule, far too high. This sort missed our check against the temperatures at which chlorosilanes and TiCl₄ begin to etch fluoride powders, which tests only an order. Over 17 cases, the energy of an atom's whole removal from one flat face in r²SCAN+rVV10 put 28 of 38 like pairs (74%) in the measured order, where the mark was 75% and chance gives 50%. Those cases rest on seven slabs, and no other ligand or sort of surface was tested. With two or more ligands on the atom, one search alone can miss a far lower form. "], "members": [{"member": "1", "note": "[surface] + CH₃COOH → [Zn with 1 CH₃COO] + HF. With 1 CH₃COO, 1 of the surface's own O has changed site. That state's energy includes this, on which the methods can differ much. With 1 CH₃COO, the Zn atom has moved 4.7 Å from its site, and is already partly removed. The whole face can rebuild to a lower form.", "r²SCAN+rVV10": -0.81, "HSE06-D3(BJ)": -0.73, "rev-vdW-DF2": -0.6, "RPBE": -0.03, "ωB97M-V": -0.83}, {"member": "2", "note": "[Zn with 1 CH₃COO] + CH₃COOH → [Zn with 2 CH₃COO] + HF. With 1 CH₃COO, 1 of the surface's own O has changed site. That state's energy includes this, on which the methods can differ much. With 1 CH₃COO, the Zn atom has moved 4.7 Å from its site, and is already partly removed. With 2 CH₃COO, 1 of the surface's own O has changed site. That state's energy includes this, on which the methods can differ much. With 2 CH₃COO, the Zn atom has moved 4.7 Å from its site, and is already partly removed. The whole face can rebuild to a lower form.", "r²SCAN+rVV10": -0.57, "HSE06-D3(BJ)": -0.56, "rev-vdW-DF2": -0.46, "RPBE": 0.16, "ωB97M-V": -0.58}], "agreement": {"margin": 0.03, "all methods but RPBE": {"on_each_member's_sign": {"agree": 2, "disagree": 0}, "on_each_pair's_order": {"agree": 1, "disagree": 0}}, "all methods": {"on_each_member's_sign": {"agree": 0, "disagree": 1, "too_close_to_tell": 1}, "on_each_pair's_order": {"agree": 1, "disagree": 0}}, "HSE06-D3(BJ) against r²SCAN+rVV10": {"on_each_member's_sign": {"agree": 2, "disagree": 0}, "on_each_pair's_order": {"agree": 1, "disagree": 0}, "mean_difference": 0.045, "mean_absolute_difference_as_percent_of_the_mean_size": 6.5, "mean_absolute_difference_in_changes_between_members_as_percent_of_their_mean_size": 29.2}, "rev-vdW-DF2 against r²SCAN+rVV10": {"on_each_member's_sign": {"agree": 2, "disagree": 0}, "on_each_pair's_order": {"agree": 1, "disagree": 0}, "mean_difference": 0.16, "mean_absolute_difference_as_percent_of_the_mean_size": 23.2, "mean_absolute_difference_in_changes_between_members_as_percent_of_their_mean_size": 41.7}, "ωB97M-V against r²SCAN+rVV10": {"on_each_member's_sign": {"agree": 2, "disagree": 0}, "on_each_pair's_order": {"agree": 1, "disagree": 0}, "mean_difference": -0.015, "mean_absolute_difference_as_percent_of_the_mean_size": 2.2, "mean_absolute_difference_in_changes_between_members_as_percent_of_their_mean_size": 4.2}, "RPBE against r²SCAN+rVV10": {"on_each_member's_sign": {"agree": 0, "disagree": 1, "too_close_to_tell": 1}, "on_each_pair's_order": {"agree": 1, "disagree": 0}, "mean_difference": 0.755, "mean_absolute_difference_as_percent_of_the_mean_size": 109.4, "mean_absolute_difference_in_changes_between_members_as_percent_of_their_mean_size": 20.8}}}, {"quantity": "the energy for the atom to leave with its ligands, in eV", "methods_and_checks": ["A model of a step in thermal atomic layer etching. Materials and reagents are varied systematically, so this pair needn't be a known or workable etch. Each value is the energy of its equation's right side less the left, so a large positive one is a very unfavourable step. What isn't in square brackets is a gas. Each gas is the one written molecule, though some would condense or form dimers, as those of Al and Ga do strongly. Plane-wave PAW DFT, with no zero-point terms. Learned potentials proposed the structures, r²SCAN+rVV10 converged them, and any other method is a single point on those. RPBE has no dispersion term, so can put a state that dispersion binds, as it does a large adsorbed molecule, far too high. This sort missed our check against the temperatures at which chlorosilanes and TiCl₄ begin to etch fluoride powders, which tests only an order. Over 17 cases, the energy of an atom's whole removal from one flat face in r²SCAN+rVV10 put 28 of 38 like pairs (74%) in the measured order, where the mark was 75% and chance gives 50%. Those cases rest on seven slabs, and no other ligand or sort of surface was tested. With two or more ligands on the atom, one search alone can miss a far lower form. "], "members": [{"member": "1", "note": "[Zn with 1 CH₃COO] → [vacancy] + ZnF(CH₃COO). With 1 CH₃COO, 1 of the surface's own O has changed site. That state's energy includes this, on which the methods can differ much. With 1 CH₃COO, the Zn atom has moved 4.7 Å from its site, and is already partly removed. Around the vacancy, 1 of the surface's own O has changed site. That state's energy includes this, on which the methods can differ much. The whole face can rebuild to a lower form.", "r²SCAN+rVV10": 3.36, "HSE06-D3(BJ)": 3.1, "rev-vdW-DF2": 2.68, "RPBE": 1.39, "ωB97M-V": 3.28}, {"member": "2", "note": "[Zn with 2 CH₃COO] → [vacancy] + Zn(CH₃COO)₂. With 2 CH₃COO, 1 of the surface's own O has changed site. That state's energy includes this, on which the methods can differ much. With 2 CH₃COO, the Zn atom has moved 4.7 Å from its site, and is already partly removed. Around the vacancy, 1 of the surface's own O has changed site. That state's energy includes this, on which the methods can differ much. The whole face can rebuild to a lower form.", "r²SCAN+rVV10": 3.58, "HSE06-D3(BJ)": 3.33, "rev-vdW-DF2": 2.9, "RPBE": 1.09, "ωB97M-V": 3.54}], "agreement": {"margin": 0.03, "all methods but RPBE": {"on_each_member's_sign": {"agree": 2, "disagree": 0}, "on_each_pair's_order": {"agree": 1, "disagree": 0}}, "all methods": {"on_each_member's_sign": {"agree": 2, "disagree": 0}, "on_each_pair's_order": {"agree": 0, "disagree": 1}}, "HSE06-D3(BJ) against r²SCAN+rVV10": {"on_each_member's_sign": {"agree": 2, "disagree": 0}, "on_each_pair's_order": {"agree": 1, "disagree": 0}, "mean_difference": -0.255, "mean_absolute_difference_as_percent_of_the_mean_size": 7.3, "mean_absolute_difference_in_changes_between_members_as_percent_of_their_mean_size": 4.5}, "rev-vdW-DF2 against r²SCAN+rVV10": {"on_each_member's_sign": {"agree": 2, "disagree": 0}, "on_each_pair's_order": {"agree": 1, "disagree": 0}, "mean_difference": -0.68, "mean_absolute_difference_as_percent_of_the_mean_size": 19.6, "mean_absolute_difference_in_changes_between_members_as_percent_of_their_mean_size": 0.0}, "ωB97M-V against r²SCAN+rVV10": {"on_each_member's_sign": {"agree": 2, "disagree": 0}, "on_each_pair's_order": {"agree": 1, "disagree": 0}, "mean_difference": -0.06, "mean_absolute_difference_as_percent_of_the_mean_size": 1.7, "mean_absolute_difference_in_changes_between_members_as_percent_of_their_mean_size": 18.2}, "RPBE against r²SCAN+rVV10": {"on_each_member's_sign": {"agree": 2, "disagree": 0}, "on_each_pair's_order": {"agree": 0, "disagree": 1}, "mean_difference": -2.23, "mean_absolute_difference_as_percent_of_the_mean_size": 64.3, "mean_absolute_difference_in_changes_between_members_as_percent_of_their_mean_size": 236.4}}}, {"quantity": "the energy of the whole removal from this site, in eV", "methods_and_checks": ["A model of a step in thermal atomic layer etching. Materials and reagents are varied systematically, so this pair needn't be a known or workable etch. Each value is the energy of its equation's right side less the left, so a large positive one is a very unfavourable step. What isn't in square brackets is a gas. Each gas is the one written molecule, though some would condense or form dimers, as those of Al and Ga do strongly. Plane-wave PAW DFT, with no zero-point terms. Learned potentials proposed the structures, r²SCAN+rVV10 converged them, and any other method is a single point on those. RPBE has no dispersion term, so can put a state that dispersion binds, as it does a large adsorbed molecule, far too high. This sort missed our check against the temperatures at which chlorosilanes and TiCl₄ begin to etch fluoride powders, which tests only an order. Over 17 cases, the energy of an atom's whole removal from one flat face in r²SCAN+rVV10 put 28 of 38 like pairs (74%) in the measured order, where the mark was 75% and chance gives 50%. Those cases rest on seven slabs, and no other ligand or sort of surface was tested. With two or more ligands on the atom, one search alone can miss a far lower form. "], "members": [{"member": "1", "note": "[surface] + CH₃COOH → [vacancy] + ZnF(CH₃COO) + HF. Around the vacancy, 1 of the surface's own O has changed site. That state's energy includes this, on which the methods can differ much. The whole face can rebuild to a lower form.", "r²SCAN+rVV10": 2.55, "HSE06-D3(BJ)": 2.37, "rev-vdW-DF2": 2.08, "RPBE": 1.36, "ωB97M-V": 2.46}, {"member": "2", "note": "[surface] + 2 CH₃COOH → [vacancy] + Zn(CH₃COO)₂ + 2 HF. Around the vacancy, 1 of the surface's own O has changed site. That state's energy includes this, on which the methods can differ much. The whole face can rebuild to a lower form.", "r²SCAN+rVV10": 2.2, "HSE06-D3(BJ)": 2.04, "rev-vdW-DF2": 1.83, "RPBE": 1.22, "ωB97M-V": 2.12}], "agreement": {"margin": 0.03, "all methods but RPBE": {"on_each_member's_sign": {"agree": 2, "disagree": 0}, "on_each_pair's_order": {"agree": 1, "disagree": 0}}, "all methods": {"on_each_member's_sign": {"agree": 2, "disagree": 0}, "on_each_pair's_order": {"agree": 1, "disagree": 0}}, "HSE06-D3(BJ) against r²SCAN+rVV10": {"on_each_member's_sign": {"agree": 2, "disagree": 0}, "on_each_pair's_order": {"agree": 1, "disagree": 0}, "mean_difference": -0.17, "mean_absolute_difference_as_percent_of_the_mean_size": 7.2, "mean_absolute_difference_in_changes_between_members_as_percent_of_their_mean_size": 5.7}, "rev-vdW-DF2 against r²SCAN+rVV10": {"on_each_member's_sign": {"agree": 2, "disagree": 0}, "on_each_pair's_order": {"agree": 1, "disagree": 0}, "mean_difference": -0.42, "mean_absolute_difference_as_percent_of_the_mean_size": 17.7, "mean_absolute_difference_in_changes_between_members_as_percent_of_their_mean_size": 28.6}, "ωB97M-V against r²SCAN+rVV10": {"on_each_member's_sign": {"agree": 2, "disagree": 0}, "on_each_pair's_order": {"agree": 1, "disagree": 0}, "mean_difference": -0.085, "mean_absolute_difference_as_percent_of_the_mean_size": 3.6, "mean_absolute_difference_in_changes_between_members_as_percent_of_their_mean_size": 2.9}, "RPBE against r²SCAN+rVV10": {"on_each_member's_sign": {"agree": 2, "disagree": 0}, "on_each_pair's_order": {"agree": 1, "disagree": 0}, "mean_difference": -1.08, "mean_absolute_difference_as_percent_of_the_mean_size": 45.7, "mean_absolute_difference_in_changes_between_members_as_percent_of_their_mean_size": 60.0}}}]}